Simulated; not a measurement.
{"formula": "BaZn2Si2", "space_group": "I4/mmm", "property": "phonon-limited electrical resistivity", "method": {"name": "Harmonic phonons and their coupling to the electrons by linear response in r²SCAN, without spin–orbit coupling, and then the Boltzmann equation, whose result our own script scales to the converged plasma energy", "program": "dft", "known_error": "In our tests it gave 0.35 to 1.6 times the measured resistivities of 37 compounds, and typically 0.85 times."}, "notes": ["The mesh of phonons stands for a supercell 13 Å wide. The electrons' smearing of 0.4 eV, with which the phonons were calculated, can hide a weak charge-density wave. For the sums over the Fermi surface, the phonons and their coupling were interpolated onto a much denser mesh.", "The resistivity that is given without an axis is the inverse of the conductivity's mean over directions, the mean free path is a mean too, and the plasma energy a root mean square.", "In our tests on 20 superconductors, λ in r²SCAN was typically 1.5 times the value inferred from experiment."], "caution": "The crystal's structure or ground state is in some doubt; see the notes after the results.", "structure": {"cell": {"a": 4.492, "c": 10.128}, "sites": [["Ba", "2a", 0, 0, 0], ["Zn", "4d", 0, 0.5, 0.25], ["Si", "4e", 0, 0, 0.3794]], "relaxed_in": "r²SCAN", "starting_structure": "a calculated one from the Materials Project"}, "values": {"resistivity_300K_microohm_cm": 23, "resistivity_by_axis_300K_microohm_cm": {"a": 20, "c": 32}, "resistivity_rise_300K_percent_per_K": 0.37, "resistivity_77K_microohm_cm": 3.4, "resistivity_of_8nm_wire_along_best_of_three_axes_300K_microohm_cm": 53, "current_weighted_mean_free_path_300K_nm": 13, "drude_lifetime_300K_fs": 14, "electronic_thermal_conductivity_by_wiedemann_franz_300K_W_per_m_K": 31, "plasma_energy_eV": 3.9, "plasma_energy_by_axis_eV": {"a": 4.2, "c": 3.2}, "root_mean_square_fermi_speed_1e6_m_per_s": 0.86, "states_of_both_spins_at_fermi_level_per_eV_per_atom": 0.16, "electron_phonon_coupling_lambda": 0.31, "transport_electron_phonon_coupling": 0.33, "phonon_energy_below_which_half_of_the_transport_coupling_lies_meV": 16, "phonon_energy_below_which_half_of_the_resistivity_at_77K_lies_meV": 12}, "ground_state": {"method": "r²SCAN", "program": "dft", "energy_above_hull_meV_per_atom": 0, "magnetic_order": "none"}, "notes_on_the_results": {"notes": ["In μΩ cm, the resistivity is 1207 times the transport coupling, λ_tr, over the square of the plasma energy in eV, times 0.94 for how fully 300 K excites the phonons, and times 0.96 for the rest: the current favours the states that scatter least, and the bands change within kT of the Fermi level. The rise with temperature and the value at 77 K are by Ziman's formula, which at 77 K lay 10 to 80% above the full Boltzmann equation in our tests.", "The wire is a square one along a, the best of three directions at right angles, whose walls scatter every electron diffusely. Wires in other directions may differ: in our two tests on cubic metals, they gave up to 7% more in NiAl, and about twice as much in ReO₃.", "The mean free path isn't scaled to the converged plasma energy, and its convergence with the mesh for the Fermi surface wasn't checked. With an eighth of the points on the mesh for the Fermi surface, the resistivity comes out 8% lower, and changes by up to 10% along single directions, and the wire's differs by 4%. The density of states on the mesh for the Fermi surface is 3% above the converged one, so λ is probably about as much too high. The figure that is given for the states at the Fermi level is the converged one, and not the mesh's. The phonons' own mesh wasn't refined. At q = (0.5, 0, 0.5) in the reciprocal axes of the cell that is given, where a distortion would double the primitive cell, the phonons are merely interpolated, so an instability there could be missed.", "The remaining notes are on the crystal's structure and ground state.", "Learned potentials relaxed some other structures of this formula and put them higher, and DFT didn't calculate them, so one may still be lower."]}, "run_times": {"this_property": ["r²SCAN single point, 2 runs (5 atoms): 6 s (5×5×5 k-mesh) and 10 s (864 k-points) on 4 vCPUs (AMD EPYC).", "r²SCAN relaxation (5 atoms, 400 k-points, 5 steps): 10 s on 4 vCPUs (AMD EPYC).", "r²SCAN DFPT electron–phonon coupling with its ground state, Boltzmann resistivity and Eliashberg equations (5 atoms, 432 k-points, 16-point q-mesh, 8,192-point fine k- and q-mesh): 41 min on 16 vCPUs (AMD EPYC).", "Together these used 11 vCPU-hours."]}}